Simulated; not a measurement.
{"formula": "Ba2ZnIn3Sn4", "space_group": "P-4m2", "property": "electric field gradients and quadrupole couplings", "method": {"name": "r²SCAN", "program": "dft", "known_error": "In our tests on 74 crystals, 83 quadrupole couplings of various elements lay typically 10% from the measured ones, and within 25% four times in five, though small ones can be far off."}, "notes": ["The gradients are for atoms at rest. Vzz is the tensor's principal value of largest size. A coupling is the size of eQVzz/h, for the isotope's tabulated quadrupole moment Q (Stone, IAEA, INDC(NDS)-0833, 2021). A site's number counts its element's sites in the structure's order.", "Spin–orbit coupling is left out, which can move the gradients at and beside In and Sn. In our tests it moved some heavy elements' by next to nothing, and Bi's in Bi₂Se₃ by over half.", "The remaining notes are on the crystal's structure and ground state.", "r²SCAN puts grey tin, the reference for Sn, about 0.1 eV per atom too far below white tin, the metal (against the real difference in Mehl et al., arXiv:2010.07168). So a metal's formation energy can be about 0.1 eV too high for each Sn atom, as our fit to measured intermetallics also finds, with a wide scatter. That changes its energy above the hull only where elemental Sn is a competing phase."], "caution": "Some of these results are doubtful; see the notes after them.", "structure": {"cell": {"a": 5.245, "c": 11.028}, "sites": [["Ba", "2g", 0, 0.5, 0.2441], ["Zn", "1a", 0, 0, 0], ["In", "1b", 0.5, 0.5, 0], ["In", "2g", 0, 0.5, 0.6262], ["Sn", "1c", 0.5, 0.5, 0.5], ["Sn", "1d", 0, 0, 0.5], ["Sn", "2g", 0, 0.5, 0.8834]], "relaxed_in": "r²SCAN", "starting_structure": "a calculated one from the Alexandria database"}, "values": {"sites": {"Ba": {"Vzz_1e21_V_per_m2": null}, "Zn": {"Vzz_1e21_V_per_m2": -0.15, "asymmetry": 0.0, "isotope": "67Zn", "quadrupole_coupling_size_MHz": 0.448, "highest_NQR_line_MHz": 0.134}, "In1": {"Vzz_1e21_V_per_m2": -6.76, "asymmetry": 0.0, "Vzz_axis": "along c", "isotope": "115In", "quadrupole_coupling_size_MHz": 126, "highest_NQR_line_MHz": 21.0}, "In2": {"Vzz_1e21_V_per_m2": -4.59, "asymmetry": 0.01, "Vzz_axis": "along c (towards a neighbouring Sn)", "isotope": "115In", "quadrupole_coupling_size_MHz": 85.8, "highest_NQR_line_MHz": 14.3}, "Sn1": {"Vzz_1e21_V_per_m2": -15.3, "asymmetry": 0.0}, "Sn2": {"Vzz_1e21_V_per_m2": -15.5, "asymmetry": 0.0}, "Sn3": {"Vzz_1e21_V_per_m2": -3.4, "asymmetry": 0.78}}}, "ground_state": {"method": "r²SCAN", "program": "dft", "energy_above_hull_meV_per_atom": 41, "magnetic_order": "none"}, "notes_on_the_results": {"notes": ["In 10²¹ V/m², Vzz comes out as −0.02 (asymmetry 0.63) at Ba. That isn't given as a value, since it changes much with the k-points.", "By Löwdin's projections, In1's p orbital along the axis of Vzz holds 0.74 electrons, and the two across it 0.66 each on average; In2's p orbital along the axis of Vzz holds 0.72 electrons, and the two across it 0.69 each on average. These counts move charge from anions to cations, so they compare only between sites with like neighbours, and to about 0.03 electron. In our tests an imbalance of under 0.2 electron followed the gradient poorly.", "At Zn, Sn1, Sn2 and Sn3, a coarser mesh of k-points may change the gradient by up to a quarter, or by 0.04 × 10²¹ V/m² where it is small."]}, "run_times": {"this_property": ["r²SCAN single point with electric field gradients (10 atoms, 1,280 k-points): 26 s on 16 vCPUs (AMD EPYC).", "r²SCAN single point with electric field gradients (10 atoms, 576 k-points): 51 s on 4 vCPUs (AMD EPYC).", "r²SCAN single point (10 atoms, 294 k-points): 37 s on 4 vCPUs (AMD EPYC).", "Together these used 13 vCPU-minutes."]}}